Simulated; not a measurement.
{"series": "Adatoms on Ru(0001) with Cr in a quarter of its top layer", "what_changes": "the adatom", "about": "These values are gathered from the members' own records, and the series may have further members that aren't given here. A pair of members is compared in the methods that have both. The methods disagree on it if two put it in opposite orders, each by more than any stated margin, and it's otherwise too close to tell if one is within that margin. Signs are counted likewise. A percentage is null where the mean size is within the margin. Agreement between methods doesn't show that they're right.", "quantities": [{"quantity": "barrier for hopping, in the easiest direction, in eV", "methods_and_checks": ["Plane-wave PAW in the DFT code. Sites and paths were searched on a learned potential that was corrected to each member's first method, and were converged in every semilocal one, while any hybrid's values are single points. A barrier for hopping is the highest saddle on the lowest route that was found from the adatom's lowest site to a copy of it, less that site's energy. On flat faces, mostly of metals, r²SCAN+rVV10's barriers have a median error of 26% against 87 measurements, which misses our mark of 20%. No strained, capped, alloyed or partly covered metal was among them."], "members": [{"member": "Co", "note": "Its own record lists a doubt.", "PBEsol": 0.402, "r²SCAN+rVV10": 0.468, "RPBE": 0.37}, {"member": "Cu", "PBEsol": 0.151, "r²SCAN+rVV10": 0.295, "RPBE": 0.173}, {"member": "Mo", "PBEsol": 0.705, "r²SCAN+rVV10": 1.066, "RPBE": 0.795}, {"member": "Ru", "note": "Its own record lists a doubt.", "PBEsol": 0.938, "r²SCAN+rVV10": 0.37, "RPBE": 0.597}, {"member": "W", "PBEsol": 0.784, "r²SCAN+rVV10": 1.216, "RPBE": 0.874}], "agreement": {"margin": 0.02, "all methods": {"on_each_member's_sign": {"agree": 5, "disagree": 0}, "on_each_pair's_order": {"agree": 7, "disagree": 3}}, "r²SCAN+rVV10 against PBEsol": {"on_each_member's_sign": {"agree": 5, "disagree": 0}, "on_each_pair's_order": {"agree": 7, "disagree": 3}, "mean_difference": 0.087, "mean_absolute_difference_as_percent_of_the_mean_size": 52.7, "mean_absolute_difference_in_changes_between_members_as_percent_of_their_mean_size": 117.3}, "RPBE against PBEsol": {"on_each_member's_sign": {"agree": 5, "disagree": 0}, "on_each_pair's_order": {"agree": 8, "disagree": 2}, "mean_difference": -0.0342, "mean_absolute_difference_as_percent_of_the_mean_size": 19.3, "mean_absolute_difference_in_changes_between_members_as_percent_of_their_mean_size": 50.3}}}, {"quantity": "adsorption energy, in eV", "methods_and_checks": ["Plane-wave PAW in the DFT code. Sites and paths were searched on a learned potential that was corrected to each member's first method, and were converged in every semilocal one, while any hybrid's values are single points. An adsorption energy is from the clean slab and the free atom, and is negative where the atom binds. Against 26 measured adsorption energies of metal atoms, nearly all on metals, r²SCAN+rVV10's median error is 26% (0.53 eV; always guessing the measured median gives 15%), and it binds too strongly in 21. That misses our mark of 10%."], "members": [{"member": "Co", "note": "Its own record lists a doubt.", "PBEsol": -4.978, "r²SCAN+rVV10": -4.13, "RPBE": -3.671}, {"member": "Cu", "PBEsol": -3.679, "r²SCAN+rVV10": -3.673, "RPBE": -2.834}, {"member": "Mo", "PBEsol": -6.159, "r²SCAN+rVV10": -5.155, "RPBE": -4.93}, {"member": "Ru", "note": "Its own record lists a doubt.", "PBEsol": -6.745, "r²SCAN+rVV10": -5.245, "RPBE": -5.035}, {"member": "W", "PBEsol": -7.737, "r²SCAN+rVV10": -6.98, "RPBE": -6.484}], "agreement": {"margin": 0.02, "all methods": {"on_each_member's_sign": {"agree": 5, "disagree": 0}, "on_each_pair's_order": {"agree": 10, "disagree": 0}}, "r²SCAN+rVV10 against PBEsol": {"on_each_member's_sign": {"agree": 5, "disagree": 0}, "on_each_pair's_order": {"agree": 10, "disagree": 0}, "mean_difference": 0.823, "mean_absolute_difference_as_percent_of_the_mean_size": 14.0, "mean_absolute_difference_in_changes_between_members_as_percent_of_their_mean_size": 32.7}, "RPBE against PBEsol": {"on_each_member's_sign": {"agree": 5, "disagree": 0}, "on_each_pair's_order": {"agree": 10, "disagree": 0}, "mean_difference": 1.27, "mean_absolute_difference_as_percent_of_the_mean_size": 21.7, "mean_absolute_difference_in_changes_between_members_as_percent_of_their_mean_size": 18.3}}}]}